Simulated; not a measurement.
{"material": "amorphous C₉₀Si₁₀ at 3.299 g/cm³", "nominal_atomic_percent": {"C": 90.0, "Si": 10.0}, "how_its_cells_were_made": "Learned potentials (NEPs) cooled 6 melts of about 100 atoms (starting temperature 5300 to 6000 K) at 46 to 840 K/ps, at the stated density. Of several coolings of each, the amorphous one of lowest energy was annealed by the learned potential PET-MAD. The amorphous ones were 6 from NEP89. VASP, in r²SCAN+rVV10 without spin, then relaxed each glass's atoms at 0 K. Springs hindered gas molecules from forming while it was hot. The density is an input. So fast a quench leaves far more dangling bonds than a real film has, and the composition may really crystallise or unmix.", "cell": "Number 5 of 6. One cell's values scatter about the glass's.", "atoms_in_the_cell": {"C": 90, "Si": 10}, "structure": {"method": "A learned potential's quench, last relaxed in r²SCAN+rVV10 by our DFT code.", "cubic_cell_side_angstrom": 8.817, "positions_angstrom": {"C": [[8.61, 1.59, 8.15], [7.35, 1.08, 7.6], [6.52, 7.06, 8.6], [3.44, 5.65, 2.94], [6.88, 5.39, 6.42], [0.76, 4.81, 0.56], [8.68, 5.79, 4.94], [7.41, 5.85, 0.05], [0.5, 0.82, 0.32], [5.96, 5.2, 1.83], [4.47, 4.97, 3.68], [4.45, 3.21, 8.47], [1.8, 7.12, 5.72], [2.66, 6.32, 0.69], [6.5, 5.11, 7.88], [3.94, 8.13, 5.05], [2.36, 8.36, 8.38], [2.81, 6.92, 8.16], [4.34, 0.19, 0.88], [0.86, 8.32, 8.55], [8.21, 5.79, 2.49], [4.93, 8.24, 7.38], [7.61, 8.57, 6.91], [2.81, 0.31, 0.88], [6.41, 7.66, 7.21], [5.37, 8.35, 1.56], [7.96, 5.24, 3.84], [0.77, 6.75, 4.71], [1.91, 2.44, 8.34], [6.23, 6.74, 5.99], [5.33, 6.11, 8.5], [4.93, 0.61, 8.4], [7.63, 1.85, 1.86], [3.68, 5.83, 1.48], [0.82, 5.42, 1.98], [0.23, 8.02, 7.21], [6.64, 8.25, 0.73], [1.43, 8.55, 6.22], [5.51, 8.01, 2.92], [0.38, 7.3, 0.68], [8.04, 8.07, 1.48], [1.93, 2.0, 4.83], [3.06, 7.03, 4.98], [8.37, 5.53, 6.34], [0.56, 2.59, 7.75], [2.04, 4.74, 6.96], [0.02, 6.03, 8.68], [3.22, 1.88, 3.73], [1.48, 6.71, 1.54], [6.81, 7.65, 4.94], [6.76, 4.67, 4.07], [4.67, 2.24, 4.24], [0.56, 7.64, 3.56], [8.39, 0.84, 4.8], [0.55, 0.28, 3.88], [6.51, 4.19, 5.43], [6.7, 2.18, 6.78], [5.35, 2.26, 1.75], [4.97, 5.63, 1.0], [1.86, 7.52, 2.71], [6.41, 0.79, 8.78], [6.69, 7.61, 3.49], [7.3, 2.93, 5.65], [2.61, 0.32, 7.04], [1.8, 6.24, 6.98], [1.78, 1.57, 0.67], [8.01, 7.31, 2.76], [2.21, 0.06, 2.3], [3.29, 0.53, 3.22], [0.94, 0.88, 2.57], [1.38, 2.25, 2.03], [0.32, 6.45, 7.28], [7.8, 2.16, 4.43], [5.64, 2.13, 3.15], [5.71, 4.87, 3.16], [6.5, 1.99, 0.89], [3.21, 3.43, 1.58], [4.37, 2.96, 1.1], [4.24, 1.89, 7.76], [7.01, 2.02, 3.22], [3.1, 6.99, 3.48], [1.11, 0.75, 5.16], [2.8, 1.8, 7.35], [4.1, 0.04, 6.26], [4.26, 6.85, 7.69], [7.51, 8.68, 5.46], [4.19, 8.21, 3.59], [7.29, 5.21, 1.43], [8.59, 0.66, 1.62], [2.58, 2.87, 2.7]], "Si": [[2.69, 3.22, 6.08], [5.03, 1.62, 6.03], [4.41, 6.12, 5.98], [2.49, 4.16, 8.76], [0.36, 3.91, 6.56], [0.58, 3.18, 4.42], [8.65, 3.41, 1.38], [1.91, 4.58, 3.25], [6.21, 3.33, 8.21], [4.6, 3.95, 5.17]]}}, "density": {"method": "It's an input.", "g_per_cm3": 3.3}, "pressure": {"method": "The static pressure at that density, in r²SCAN+rVV10 by our DFT code.", "known_error": "It was within 1.5 GPa of VASP's in 19 films. It depends on the quench, and isn't a prediction of a deposited film's stress.", "caution": "Some of these results are doubtful; see the notes after them.", "gpa": 19.5, "notes_on_the_results": {"caution": ["At this density the quenched network is strongly compressed, so the values below aren't those of a film that is free of stress."]}}, "thermal_conductivity": {"method": "Calculated by the harmonic theory of Allen and Feldman, in r²SCAN+rVV10 without spin, by our plane-wave PAW DFT code. That relaxed the cell's atoms again at its volume, to 0.003 eV/Å, and found its force constants by perturbation theory, at 500 eV and the k-point (¼, ¼, ¼). They were interpolated to 4×4×4 wavevectors. The long-ranged forces of the Born charges are left out in this cell, and the levels there are smeared by 0.05 eV. A mode's diffusivity sums its couplings to the others by the heat flux, and we gave that sum's delta function a Gaussian's standard deviation of 2.9 meV, which is four spacings of the lower half of the modes. The modes have Bose–Einstein statistics, and the structure is frozen at every temperature. Anharmonicity, the long free paths of sound waves, any electrons' heat and a film's interfaces are left out.", "known_error": "It failed its check, and can read far too low. For 17 films of silicon nitride, silicon and carbon at room temperature, it gave a median 0.7 of the measured value, and 0.4 to 1.0 for eight in ten. It told them apart no better than one constant does. Hydrogenated silicon came out at a third of the measured value, and a bulk diamond-like carbon at under a tenth. Three carbon films read 0.8 to 1.5 at room temperature, and 0.4 to 0.9 at 100 K.", "cautions": ["Some of these results are doubtful; see the notes after them."], "at_300_k_w_per_m_k": 1.75, "along_x_y_and_z_at_300_k_w_per_m_k": [1.87, 1.25, 2.12], "by_temperature_w_per_m_k": {"100 K": 0.399, "150 K": 0.757, "200 K": 1.12, "250 K": 1.46, "300 K": 1.75, "400 K": 2.18, "500 K": 2.47, "600 K": 2.66}, "notes_on_the_results": {"cautions": ["In this cell, halving or doubling the Gaussian changes the value at 300 K by 11%.", "In this cell, halving or doubling the Gaussian changes the value at 100 K by 38%.", "Its response to a field was very uneven, or off by over 10% by the program's estimate, so it was run again without the field."]}}, "run_times": ["r²SCAN+rVV10 relaxation, perturbation theory with a field and Allen–Feldman sums in our DFT code (100 atoms): 387 s on 16 vCPUs (AMD EPYC).", "r²SCAN+rVV10 relaxation, perturbation theory and Allen–Feldman sums in our DFT code (100 atoms): 224 s on 16 vCPUs (AMD EPYC)."]}